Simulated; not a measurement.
{"formula": "C8H14O12Sr2", "space_group": "P2_1/c", "property": "electric field gradients and quadrupole couplings", "method": {"name": "r²SCAN+rVV10", "program": "dft", "known_error": "In our tests on 74 crystals, 83 quadrupole couplings of various elements lay typically 10% from the measured ones, and within 25% four times in five, though small ones can be far off."}, "notes": ["The gradients are for atoms at rest. Vzz is the tensor's principal value of largest size. A coupling is the size of eQVzz/h, for the isotope's tabulated quadrupole moment Q (Stone, IAEA, INDC(NDS)-0833, 2021). A site's number counts its element's sites in the structure's order.", "Our tests had no ²H. Where water or a CH₃, NH₃ or NH₄ group turns, a measured coupling is an average, and can be far smaller.", "The remaining notes are on the crystal's structure and ground state.", "The gap in r²SCAN+rVV10 is typically 20 to 30% too narrow, by our tests."], "caution": "Some of these results are doubtful; see the notes after them.", "values": {"sites": {"Sr": {"Vzz_1e21_V_per_m2": -4.33, "asymmetry": 0.6, "isotope": "87Sr", "quadrupole_coupling_size_MHz": 31.9, "highest_NQR_line_MHz": 5.17}, "H1": {"Vzz_1e21_V_per_m2": 2.73, "asymmetry": 0.02, "isotope": "2H", "quadrupole_coupling_size_MHz": 0.189, "highest_NQR_line_MHz": 0.142}, "H2": {"Vzz_1e21_V_per_m2": 2.65, "asymmetry": 0.06, "isotope": "2H", "quadrupole_coupling_size_MHz": 0.183, "highest_NQR_line_MHz": 0.14}, "H3": {"Vzz_1e21_V_per_m2": 3.68, "asymmetry": 0.1, "isotope": "2H", "quadrupole_coupling_size_MHz": 0.255, "highest_NQR_line_MHz": 0.197}, "H4": {"Vzz_1e21_V_per_m2": 2.68, "asymmetry": 0.05, "isotope": "2H", "quadrupole_coupling_size_MHz": 0.185, "highest_NQR_line_MHz": 0.141}, "H5": {"Vzz_1e21_V_per_m2": 3.0, "asymmetry": 0.12, "isotope": "2H", "quadrupole_coupling_size_MHz": 0.207, "highest_NQR_line_MHz": 0.162}, "H6": {"Vzz_1e21_V_per_m2": 3.55, "asymmetry": 0.12, "isotope": "2H", "quadrupole_coupling_size_MHz": 0.246, "highest_NQR_line_MHz": 0.191}, "H7": {"Vzz_1e21_V_per_m2": 3.86, "asymmetry": 0.1, "isotope": "2H", "quadrupole_coupling_size_MHz": 0.267, "highest_NQR_line_MHz": 0.207}, "C1": {"Vzz_1e21_V_per_m2": 4.08, "asymmetry": 0.38}, "C2": {"Vzz_1e21_V_per_m2": -0.67, "asymmetry": 0.64}, "C3": {"Vzz_1e21_V_per_m2": -0.94, "asymmetry": 0.87}, "C4": {"Vzz_1e21_V_per_m2": 4.23, "asymmetry": 0.35}, "O1": {"Vzz_1e21_V_per_m2": -12.6, "asymmetry": 0.52, "Vzz_axis": "at 90° to its shortest bond (to C)", "isotope": "17O", "quadrupole_coupling_size_MHz": 7.81, "highest_NQR_line_MHz": 2.23}, "O2": {"Vzz_1e21_V_per_m2": -12.3, "asymmetry": 0.61, "Vzz_axis": "at 90° to its shortest bond (to C)", "isotope": "17O", "quadrupole_coupling_size_MHz": 7.59, "highest_NQR_line_MHz": 2.14}, "O3": {"Vzz_1e21_V_per_m2": -12.4, "asymmetry": 0.88, "Vzz_axis": "at 89° to the line to its nearest atom, an H", "isotope": "17O", "quadrupole_coupling_size_MHz": 7.69, "highest_NQR_line_MHz": 2.08}, "O4": {"Vzz_1e21_V_per_m2": -13.4, "asymmetry": 0.54, "Vzz_axis": "at 89° to its shortest bond (to C)", "isotope": "17O", "quadrupole_coupling_size_MHz": 8.28, "highest_NQR_line_MHz": 2.36}, "O5": {"Vzz_1e21_V_per_m2": -14.2, "asymmetry": 0.83, "Vzz_axis": "at 90° to the line to its nearest atom, an H", "isotope": "17O", "quadrupole_coupling_size_MHz": 8.77, "highest_NQR_line_MHz": 2.38}, "O6": {"Vzz_1e21_V_per_m2": -12.6, "asymmetry": 0.54, "Vzz_axis": "at 89° to its shortest bond (to C)", "isotope": "17O", "quadrupole_coupling_size_MHz": 7.82, "highest_NQR_line_MHz": 2.23}}}, "structure": {"cell": {"a": 8.65, "b": 7.818, "c": 12.56, "beta": 127.55}, "sites": [["Sr", "4e", 0.1131, 0.0436, 0.3925], ["H", "4e", 0.0179, 0.573, 0.6196], ["H", "4e", 0.302, 0.6285, 0.609], ["H", "4e", 0.2901, 0.673, 0.3041], ["H", "4e", 0.3349, 0.0933, 0.1156], ["H", "4e", 0.3234, 0.5457, 0.2232], ["H", "4e", 0.3438, 0.1206, 0.8908], ["H", "4e", 0.4785, 0.2355, 0.5005], ["C", "4e", 0.0251, 0.1967, 0.0991], ["C", "4e", 0.0628, 0.016, 0.076], ["C", "4e", 0.2807, 0.5086, 0.6444], ["C", "4e", 0.4096, 0.5274, 0.7963], ["O", "4e", 0.015, 0.7208, 0.3208], ["O", "4e", 0.0305, 0.1835, 0.5342], ["O", "4e", 0.265, 0.5559, 0.2706], ["O", "4e", 0.3367, 0.5959, 0.848], ["O", "4e", 0.3481, 0.2161, 0.9427], ["O", "4e", 0.4145, 0.5179, 0.137]], "relaxed_in": "r²SCAN+rVV10", "starting_structure": "a measured one from the Crystallography Open Database"}, "ground_state": {"method": "r²SCAN+rVV10", "program": "dft", "energy_above_hull_meV_per_atom": 71, "magnetic_order": "none"}, "notes_on_the_results": {"notes": ["By Löwdin's projections, O4's p orbital along the axis of Vzz holds 1.83 electrons, and the two across it 1.51 each on average; O5's p orbital along the axis of Vzz holds 1.93 electrons, and the two across it 1.57 each on average; O6's p orbital along the axis of Vzz holds 1.81 electrons, and the two across it 1.51 each on average. These counts move charge from anions to cations, so they compare only between sites with like neighbours, and to about 0.03 electron. In our tests such counts followed large changes of a gradient, but not always those of about 10%.", "Where the asymmetry is near 1, Vzz's sign and axis say little."]}, "run_times": {"this_property": ["r²SCAN+rVV10 single point with electric field gradients (72 atoms, 60 k-points): 22 s on 16 vCPUs (AMD EPYC).", "r²SCAN+rVV10 single point (72 atoms, 60 k-points): 47 s on 16 vCPUs (AMD EPYC).", "Together these used 18 vCPU-minutes."]}}